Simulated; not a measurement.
{"formula": "C7H10BrNO4S", "space_group": "P-1", "property": "electric field gradients and quadrupole couplings", "method": {"name": "r²SCAN+rVV10", "program": "dft", "known_error": "In our tests on 74 crystals, 83 quadrupole couplings of various elements lay typically 10% from the measured ones, and within 25% four times in five, though small ones can be far off."}, "notes": ["The gradients are for atoms at rest. Vzz is the tensor's principal value of largest size. A coupling is the size of eQVzz/h, for the isotope's tabulated quadrupole moment Q (Stone, IAEA, INDC(NDS)-0833, 2021). A site's number counts its element's sites in the structure's order.", "Our tests had no ²H, and no ¹⁴N in a molecule. Where water or a CH₃, NH₃ or NH₄ group turns, a measured coupling is an average, and can be far smaller.", "The remaining notes are on the crystal's structure and ground state.", "In a crystal of molecules, the gap in r²SCAN+rVV10 was typically 35 to 45% narrower than by G₀W₀ in our tests."], "caution": "Some of these results are doubtful; see the notes after them.", "structure": {"cell": {"a": 4.88, "b": 6.317, "c": 16.179, "alpha": 97.51, "beta": 94.95, "gamma": 100.74}, "sites": [["C", "2i", 0.0244, 0.1188, 0.362], ["C", "2i", 0.0523, 0.9145, 0.3224], ["C", "2i", 0.1146, 0.166, 0.7537], ["C", "2i", 0.1604, 0.7629, 0.6707], ["C", "2i", 0.2502, 0.7864, 0.3579], ["C", "2i", 0.295, 0.046, 0.7874], ["C", "2i", 0.3229, 0.8457, 0.747], ["H", "2i", 0.0966, 0.3223, 0.7874], ["H", "2i", 0.1774, 0.6071, 0.637], ["H", "2i", 0.1893, 0.739, 0.4175], ["H", "2i", 0.2491, 0.5814, 0.9636], ["H", "2i", 0.2527, 0.64, 0.3143], ["H", "2i", 0.3229, 0.1558, 0.9146], ["H", "2i", 0.4665, 0.7546, 0.774], ["H", "2i", 0.4629, 0.884, 0.3714], ["H", "2i", 0.4127, 0.9658, 0.1131], ["H", "2i", 0.421, 0.7135, 0.1333], ["O", "2i", 0.1243, 0.0808, 0.0937], ["O", "2i", 0.2202, 0.7144, 0.9392], ["O", "2i", 0.2232, 0.3501, 0.9995], ["O", "2i", 0.2185, 0.4688, 0.1477], ["N", "2i", 0.4544, 0.1343, 0.8688], ["S", "2i", 0.1064, 0.2974, 0.0769], ["Br", "2i", 0.2536, 0.2452, 0.464]], "relaxed_in": "r²SCAN+rVV10", "starting_structure": "a measured one from the Crystallography Open Database"}, "values": {"sites": {"C1": {"Vzz_1e21_V_per_m2": -3.27, "asymmetry": 0.82}, "C2": {"Vzz_1e21_V_per_m2": 2.77, "asymmetry": 0.15}, "C3": {"Vzz_1e21_V_per_m2": 2.34, "asymmetry": 0.01}, "C4": {"Vzz_1e21_V_per_m2": 2.63, "asymmetry": 0.19}, "C5": {"Vzz_1e21_V_per_m2": 1.08, "asymmetry": 0.28}, "C6": {"Vzz_1e21_V_per_m2": -3.12, "asymmetry": 0.54}, "C7": {"Vzz_1e21_V_per_m2": 2.52, "asymmetry": 0.11}, "H1": {"Vzz_1e21_V_per_m2": 2.76, "asymmetry": 0.09, "isotope": "2H", "quadrupole_coupling_size_MHz": 0.191, "highest_NQR_line_MHz": 0.147}, "H2": {"Vzz_1e21_V_per_m2": 2.89, "asymmetry": 0.07, "isotope": "2H", "quadrupole_coupling_size_MHz": 0.2, "highest_NQR_line_MHz": 0.153}, "H3": {"Vzz_1e21_V_per_m2": 2.74, "asymmetry": 0.03, "isotope": "2H", "quadrupole_coupling_size_MHz": 0.189, "highest_NQR_line_MHz": 0.143}, "H4": {"Vzz_1e21_V_per_m2": 2.74, "asymmetry": 0.14, "isotope": "2H", "quadrupole_coupling_size_MHz": 0.189, "highest_NQR_line_MHz": 0.149}, "H5": {"Vzz_1e21_V_per_m2": 2.77, "asymmetry": 0.04, "isotope": "2H", "quadrupole_coupling_size_MHz": 0.191, "highest_NQR_line_MHz": 0.146}, "H6": {"Vzz_1e21_V_per_m2": 2.76, "asymmetry": 0.05, "isotope": "2H", "quadrupole_coupling_size_MHz": 0.191, "highest_NQR_line_MHz": 0.145}, "H7": {"Vzz_1e21_V_per_m2": 2.79, "asymmetry": 0.08, "isotope": "2H", "quadrupole_coupling_size_MHz": 0.193, "highest_NQR_line_MHz": 0.149}, "H8": {"Vzz_1e21_V_per_m2": 2.77, "asymmetry": 0.04, "isotope": "2H", "quadrupole_coupling_size_MHz": 0.191, "highest_NQR_line_MHz": 0.145}, "H9": {"Vzz_1e21_V_per_m2": 2.53, "asymmetry": 0.06, "isotope": "2H", "quadrupole_coupling_size_MHz": 0.175, "highest_NQR_line_MHz": 0.134}, "H10": {"Vzz_1e21_V_per_m2": 2.38, "asymmetry": 0.05, "isotope": "2H", "quadrupole_coupling_size_MHz": 0.164, "highest_NQR_line_MHz": 0.125}, "O1": {"Vzz_1e21_V_per_m2": 13.0, "asymmetry": 0.21, "isotope": "17O", "quadrupole_coupling_size_MHz": 8.04, "highest_NQR_line_MHz": 2.39}, "O2": {"Vzz_1e21_V_per_m2": 14.4, "asymmetry": 0.96, "isotope": "17O", "quadrupole_coupling_size_MHz": 8.88, "highest_NQR_line_MHz": 2.36}, "O3": {"Vzz_1e21_V_per_m2": 13.5, "asymmetry": 0.18, "isotope": "17O", "quadrupole_coupling_size_MHz": 8.35, "highest_NQR_line_MHz": 2.49}, "O4": {"Vzz_1e21_V_per_m2": 12.9, "asymmetry": 0.05, "isotope": "17O", "quadrupole_coupling_size_MHz": 7.99, "highest_NQR_line_MHz": 2.4}, "N": {"Vzz_1e21_V_per_m2": 2.7, "asymmetry": 0.31, "isotope": "14N", "quadrupole_coupling_size_MHz": 1.33, "highest_NQR_line_MHz": 1.1}, "S": {"Vzz_1e21_V_per_m2": 4.96, "asymmetry": 0.38, "isotope": "33S", "quadrupole_coupling_size_MHz": 8.32, "highest_NQR_line_MHz": 4.26}, "Br": {"Vzz_1e21_V_per_m2": 73.5, "asymmetry": 0.13, "Vzz_axis": "towards a neighbouring C", "isotope": "79Br", "quadrupole_coupling_size_MHz": 549, "highest_NQR_line_MHz": 275}}}, "ground_state": {"method": "r²SCAN+rVV10", "program": "dft", "energy_above_hull_meV_per_atom": 186, "magnetic_order": "none"}, "notes_on_the_results": {"notes": ["By Löwdin's projections, Br's p orbital along the axis of Vzz holds 1.21 electrons, and the two across it 1.94 each on average. These counts move charge from anions to cations, so they compare only between sites with like neighbours, and to about 0.03 electron. In our tests such counts followed large changes of a gradient, but not always those of about 10%.", "Where the asymmetry is near 1, Vzz's sign and axis say little.", "The remaining notes are on the crystal's structure and ground state.", "Its volume ends 5% smaller than in the measured structure from which it began. The calculation leaves out thermal and zero-point expansion."]}, "run_times": {"this_property": ["r²SCAN+rVV10 single point with electric field gradients (48 atoms, 80 k-points): 31 s on 16 vCPUs (Intel Xeon).", "r²SCAN+rVV10 single point (48 atoms, 80 k-points): 39 s on 16 vCPUs (Intel Xeon).", "Together these used 19 vCPU-minutes."]}}